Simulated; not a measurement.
{"formula": "GaMo4S8", "space_group": "F-43m", "property": "relaxed structure and ground state", "method": {"name": "PBE", "program": "dft", "in_general": "The crystal is relaxed with density functional theory in a plane-wave PAW code, using PBE, a GGA functional, with spin. DFT starts from a learned potential's guess (PET-MAD or PET-OMat) where that lies near the starting structure, and from the starting structure too where the guess goes far. A few collinear magnetic orders are tried wherever a moment survives, and the relaxation keeps the starting symmetry unless such an order lowers it. All this is at 0 K, for perfectly ordered crystals, without zero-point energy, spin–orbit coupling, a Hubbard U or long-range dispersion forces.", "caveats": ["The ground state's runs didn't search the filling of the open d or f shell, so a state of lower energy, perhaps with a gap, may have been missed."]}, "caution": "Some of these results are doubtful; see the notes after them.", "structure": {"cell": {"a": 9.813}, "sites": [["Ga", "4a", 0, 0, 0], ["Mo", "16e", 0.3978, 0.3978, 0.3978], ["S", "16e", 0.136, 0.136, 0.136], ["S", "16e", 0.6332, 0.6332, 0.6332]], "relaxed_in": "PBE", "starting_structure": "a measured one from the Crystallography Open Database", "before_relaxation": {"space_group": "F-43m", "cell": {"a": 9.74}, "sites": [["Ga", "4a", 0, 0, 0], ["Mo", "16e", 0.3974, 0.3974, 0.3974], ["S", "16e", 0.135, 0.135, 0.135], ["S", "16e", 0.6343, 0.6343, 0.6343]]}}, "values": {"volume_Å3_per_atom": 18.17, "density_g_per_cm3": 4.99, "formation_energy_eV_per_atom": -0.789, "band_gap_eV": 0.0, "magnetic_order": "ferromagnetic", "net_spin_moment_μB_per_formula_unit": 1.0, "largest_atomic_spin_moment_μB": 0.16}, "measured": ["Measured at an unlisted temperature: a = 9.740 Å (Journal of Solid State Chemistry, 1984; COD 1008242). The relaxed volume is 2.3% larger. In the measured cell, the relaxed fractional coordinates put every atom within 0.02 Å of its measured place."], "notes_on_the_results": {"notes": ["Relaxed GaMo₄S₈: space group F-43m, 13 atoms in the primitive cell, 18.17 Å³ per atom, 4.99 g/cm³", "Neighbours: Ga has 4 S at 2.31 Å [GaS₄ tetrahedron]. Mo has 6 S (3 at 2.35 and 3 at 2.61 Å) and 3 Mo at 2.84 Å [MoS₆ octahedron, uneven bonds, angles 75 to 104°]. S1 has 1 Ga at 2.31 Å and 3 Mo at 2.61 Å. S2 has 3 Mo at 2.35 Å.", "Formation energy: −0.789 eV per atom, from α-Ga (space group Cmce), bcc Mo (space group Im-3m) and orthorhombic S₈ (space group Fddd).", "Magnetism: ferromagnetic, with a net moment of 1.00 μB per formula unit (μ₀M = 0.049 T). The moments within atomic spheres, whose radii are about 0.4 of each atom's shortest bond and so grow with it, are Mo 0.16 μB. DFT often gives a metal weak moments that the real one lacks, so these may not be real.", "This is the lowest state found from 14 collinear starts. On the structure relaxed from parallel spins, rougher runs with fewer k-points give the states these energies in meV per Mo: parallel, 0; no moments, +6.4. With the full k-points, and relaxed only where that promised a gain, the best other state lies 6.3 meV per Mo higher.", "The Mo ions lie on a symmetry axis with their d level partly filled. Uniform strains that split it led to no clearly lower state, but no run started from a Jahn–Teller distortion that alternates from ion to ion. So PBE could have missed a gap that needs such a distortion, or an order of the orbitals or charges.", "Band gap (PBE): none, so it is a metal. Its Fermi level lies less than 0.1 eV below a gap of about 1.0 eV, with 1 hole between them for every 13 atoms. The density of states at the Fermi level, averaged over about 0.1 eV, is 0.78 per eV per atom. Its spin polarisation is 78%, in favour of the minority spin. It is a half-metal: the majority spin has a gap of 1.17 eV, with the Fermi level 0.09 eV above the gap's lower edge. But the average reaches an edge of that gap, so the polarisation isn't a half-metal's 100% in the other spin, and the crystal may only be near one."]}, "run_times": {"this_calculation": ["PBE single point, 16 runs (13 atoms): from 4 s (5×5×5 k-mesh, light settings) to 14 s (5×5×5 k-mesh, spin-polarised, light settings) on 4 vCPUs (AMD EPYC), summing to 2.3 min.", "PBE single point, 3 runs (26 atoms, 108 k-points, spin-polarised, light settings): 12 to 14 s each on 16 vCPUs (AMD EPYC), summing to 39 s.", "PBE relaxation, 4 runs (13 atoms, spin-polarised): from 8 s (6×6×6 k-mesh, 6 steps) to 22 s (192 k-points, 5 steps) on 16 vCPUs, summing to 60 s.", "PBE single point with band energies (13 atoms, 7×7×7 k-mesh, bands at 45 k-points, spin-polarised): 15 s on 16 vCPUs (AMD EPYC).", "PBE single point with band energies (13 atoms, 7×7×7 k-mesh, bands at 4 k-points, spin-polarised): 13 s on 4 vCPUs (AMD EPYC).", "Together these used 40 vCPU-minutes."]}}